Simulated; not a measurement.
{"formula": "Ca4Cr7Al51", "space_group": "P-3m1", "property": "magnetic moments under pressure", "method": {"name": "r²SCAN, from cells of slightly less and more volume with the shape and atoms relaxed, at 0 K", "program": "dft", "known_error": "In our tests of r²SCAN on three strongly magnetic metals, the net moment's fall with pressure was within 12% of the measured one in two of them, but three times too small in YFe₂, and in 29 crystals whose d ln m/d ln V was 1 or more, another meta-GGA found no magnetic order in half, and typically differed by a factor of two in the rest."}, "notes": ["The remaining notes are on the crystal's structure and ground state.", "r²SCAN puts the magnetic metals Cr, Fe and Co too low in energy beside many of their compounds, so one that has been made can seem unstable, most of all where that element is among its competing phases.", "r²SCAN can give a metal moments that are too large, or that the real one lacks, and can choose the wrong order."], "values": {"log_moment_slope_with_log_volume": 10.1, "hydrostatic_bulk_modulus_GPa": 81.2}, "structure": {"cell": {"a": 10.208, "c": 11.403}, "sites": [["Ca", "2d", "1/3", "2/3", 0.0976], ["Ca", "2d", "1/3", "2/3", 0.4151], ["Cr", "1a", 0, 0, 0], ["Cr", "6i", 0.1691, 0.8309, 0.654], ["Al", "3e", 0.5, 0, 0], ["Al", "6h", 0.3613, 0, 0.5], ["Al", "6i", 0.0906, 0.9094, 0.8273], ["Al", "6i", 0.0917, 0.9083, 0.3971], ["Al", "6i", 0.1539, 0.8461, 0.044], ["Al", "6i", 0.2424, 0.7576, 0.8557], ["Al", "6i", 0.4215, 0.5785, 0.6526], ["Al", "12j", 0.0657, 0.3963, 0.2443]], "relaxed_in": "r²SCAN", "starting_structure": "a calculated one from the Materials Project"}, "ground_state": {"method": "r²SCAN", "program": "dft", "energy_above_hull_meV_per_atom": 16, "magnetic_order": "antiferromagnetic"}, "notes_on_the_results": {"notes": ["With 2% less and more volume (steps of 0.02 in ln V), and the shape and atoms relaxed, in the same magnetic order, the pressure changes by +1.69 and −1.56 GPa, which is a bulk modulus of 81.2 GPa. Each 1% of volume changes a by 0.31% and c by 0.38%.", "The integral of the spin density's size, which is 0.22 μB per atom, changes by −22.96% when squeezed and by +17.41% when stretched, so d ln m/d ln V is 10.09."]}, "run_times": {"this_property": ["r²SCAN relaxation in a fixed cell, 5 runs (124 atoms, 75 k-points, spin-polarised): from 5.7 min to 13 min (both of those: 4 steps) on 16 vCPUs, summing to 42 min."]}}